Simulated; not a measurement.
{"formula": "Am2MoN4", "space_group": "Fddd", "property": "relaxed structure and formation energy", "method": {"name": "r²SCAN", "program": "dft", "known_error": "On compounds of Pa to Cm in our tests, with or without rVV10, it missed over 50 measured formation enthalpies by 0.07 to 0.08 eV per atom and 147 volumes by 2.2% on average."}, "notes": ["DFT took every step of the relaxation. No distortion of lower symmetry was looked for, except any that an order of spins or orbitals brings, so the crystal may be unstable against one.", "The values with spin–orbit coupling rest on a further run, with no atom moved and the spins started along c. All the others leave it out. With Pa to Cm we haven't tested the coupling's effect on the formation energy against measurement, and it can differ much between functionals and between programs.", "The hull is built from a list of measured and predicted phases of these elements, in the same method. Most of those were relaxed by a learned potential and then loosely by DFT, which in a few left the potential's cell as it was.", "In our tests the cohesive energies of 22 transition metals missed by 0.4 eV per atom on average, and a compound carries its elements' errors in proportion.", "In our tests the cohesive energies of Th to Cm missed by up to 1 eV per atom.", "The density takes Am's mass number as 243.", "The states at the Fermi level are averaged over about 0.1 eV.", "The formation energy is relative to distorted double hcp Am (antiferromagnetic in r²SCAN, unlike the real metal), bcc Mo and N₂ molecules.", "Our list of phases has no other structure of this formula, so none was compared.", "Nearly all the compounds of Am from which the hull is built are copies of like elements' compounds, so a missing competing phase is likelier than usual.", "A partly filled 5f shell has several states in r²SCAN, and a calculation can end in one that is up to 0.1 eV per atom above the lowest, with another gap and another ranking of the magnetic orders. In our tests, r²SCAN's volumes for metals with moments on americium ran from 4 to 15% too large. In our tests against measurement, r²SCAN bound trivalent americium too weakly, by about 0.8 eV for each Am atom, and tetravalent by 0.4. So it can make americium divalent where it really isn't.", "The moments on americium are the spins alone, without the orbital moment. In trivalent americium, the usual kind, the orbital moment cancels the spin, so americium may really have no moment.", "Americium has no stable isotope, so this crystal is radioactive.", "DFT can miss strong correlation in the 5f bands of americium, so the real states at the Fermi level may be quite different.", "r²SCAN can give a metal moments that are too large, or that the real one lacks, and can choose the wrong order."], "structure": {"origin_choice": 2, "cell": {"a": 6.514, "b": 10.436, "c": 12.705}, "sites": [["Am", "16f", 0.125, 0.4398, 0.125], ["Mo", "8a", 0.125, 0.125, 0.125], ["N", "32h", 0.0386, 0.2615, 0.4503]], "relaxed_in": "r²SCAN", "before_relaxation": {"source": "a guess, made by putting other elements into another crystal's structure, with its cell estimated from like compounds, by learned potentials and a fit to DFT's volumes", "space_group": "Fddd", "origin_choice": 2, "cell": {"a": 6.637, "b": 10.48, "c": 12.719}, "sites": [["Am", "16f", 0.125, 0.4324, 0.125], ["Mo", "8a", 0.125, 0.125, 0.125], ["N", "32h", 0.0354, 0.2589, 0.4489]]}}, "values": {"formation_energy_eV_per_atom": -1.038, "energy_above_hull_meV_per_atom": 0, "cohesive_energy_eV_per_atom": 5.23, "band_gap_eV": 0.0, "states_at_fermi_level_per_eV_per_atom": 0.53, "unenhanced_sommerfeld_coefficient_mJ_per_K2_per_mol_of_atoms": 1.25, "density_g_per_cm3": 9.81, "volume_Å3_per_atom": 15.42, "magnetic_order": "ferromagnetic", "kind_of_order_is_decided_in_this_method": true, "net_moment_μB_per_formula_unit": 12.0, "formation_energy_with_spin_orbit_eV_per_atom": -1.083, "band_gap_with_spin_orbit_eV": 0.0, "states_at_fermi_level_with_spin_orbit_per_eV_per_atom": 0.63, "dimensions_of_bonding": 3, "is_polar": false, "nearest_neighbours_Å": {"Mo–N": 1.86, "Am–N": 2.35}, "neighbours": {"Am": "6 N (2 at 2.35, 2 at 2.51 and 2 at 2.54 Å) and 1 Mo at 3.29 Å [distorted AmN₆ trigonal prism]", "Mo": "4 N at 1.86 Å and 2 Am at 3.29 Å [MoN₄ tetrahedron, angles 101 to 118°]", "N": "1 Mo at 1.86 Å and 3 Am (1 at 2.35, 1 at 2.51 and 1 at 2.54 Å)"}, "shortest_distances_of_other_pairs_Å": {"Am–Am": 3.53}, "lowest_mixture_of_other_formulas": [{"formula": "Am3Mo2N6", "space_group": "I4/mmm", "share_of_atoms": 0.786, "formation_energy_eV_per_atom": -1.059, "structure_is_by_analogy": true}, {"formula": "AmN", "space_group": "Fm-3m", "share_of_atoms": 0.143, "formation_energy_eV_per_atom": -1.298, "structure_is_by_analogy": true}, {"formula": "N2", "space_group": "Pa-3", "share_of_atoms": 0.071, "formation_energy_eV_per_atom": -0.016, "structure_is_from": "the Materials Project"}], "energy_above_that_mixture_meV_per_atom": -19}, "notes_on_the_results": {"notes": ["Through its 6 N, Am shares edges with 4 Am and 1 Mo, and corners with 4 Am (Am–N–Am 129°) and 4 Mo. Through its 4 N, Mo shares edges with 2 Am, and corners with 8 Am.", "The relaxed crystal is itself among the listed phases, one built by analogy with a form of Sm₂MoN₄."]}, "run_times": {"relaxation_and_ground_state": ["r²SCAN single point (14 atoms, 45 k-points, spin-polarised): 46 s on 4 vCPUs (Intel Xeon).", "r²SCAN single point, 16 runs (spin-polarised): from 25 s (14 atoms, 189 k-points, light settings) to 3.7 min (28 atoms, 240 k-points) on 16 vCPUs, summing to 20 min.", "r²SCAN relaxation, 2 runs (spin-polarised): 3.1 min (14 atoms, 192 k-points, 8 steps) and 5.5 min (28 atoms, 108 k-points, 5 steps) on 16 vCPUs (Intel Xeon).", "r²SCAN single point with band energies, 2 runs (14 atoms, 384 k-points, spin-polarised): 74 s (bands at 11 k-points) and 2.0 min (bands at 177 k-points) on 16 vCPUs (Intel Xeon).", "r²SCAN single point with density of states (14 atoms, 5×5×5 k-mesh, 10×10×10 k-mesh for the density of states, spin-polarised): 48 s on 16 vCPUs (Intel Xeon).", "r²SCAN+SOC single point with density of states (14 atoms, 5×5×5 k-mesh, 10×10×10 k-mesh for the density of states): 6.3 min on 16 vCPUs (Intel Xeon).", "Together these used 11 vCPU-hours."]}}